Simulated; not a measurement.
{"formula": "Zn2Si2SbAs3", "space_group": "C2", "property": "point defect", "of": {"defect": "Sb vacancy"}, "method": {"name": "HSE06 supercell at one k-point, with the atoms held where r²SCAN left them after a search in PBEsol, and corrected for its size", "program": "VASP 6.6.1, with our DFT code for the band gap and the permittivities, and pydefect 0.10.1 for the correction", "known_error": "Seven anion vacancies' levels were 0.5 eV from measured ones on average."}, "notes": ["Charges from +3 to −1 were calculated, in a supercell of 48 atoms whose images lie 10.6 Å apart. There, at one mean-value k-point, away from Γ, VASP relaxed 13 defect structures with PBEsol, and then, with r²SCAN, the best at each charge that the defect held. A relaxation stops, often at its first step in the second functional, once it is predicted to gain under 4 meV more in the first or 8 meV in the second, and that gain is counted. One that runs out of steps may have up to 50 meV left. The size correction (after Kumagai and Oba) uses a static permittivity of 13.1 to 13.9 by axis.", "Only the nearest neighbours are listed, so longer bonds may be left out."], "caution": "Some of these results are doubtful; see the notes after them.", "structure": {"cell": {"a": 12.498, "b": 5.71, "c": 5.738, "beta": 116.67}, "sites": [["Zn", "4c", 0.1306, 0, 0.8673], ["Si", "4c", 0.1291, 0.5255, 0.3906], ["Sb", "2a", 0, 0.2702, 0], ["As", "2b", 0, 0.755, 0.5], ["As", "4c", 0.2499, 0.2658, 0.7359]], "relaxed_in": "r²SCAN", "starting_structure": "a calculated one, made by putting other elements into a structure from the Materials Project or the Crystallography Open Database and relaxing it with the learned potential PET-OMat"}, "values": {"host_band_gap_eV": 1.38, "stable_charges": null, "transition_levels": [{"charges": "+1/0", "above_valence_band_eV": null, "below_conduction_band_eV": null}, {"charges": "0/-1", "above_valence_band_eV": 0.4, "below_conduction_band_eV": 0.98}]}, "ground_state": {"method": "r²SCAN", "program": "our DFT code", "energy_above_hull_meV_per_atom": 32, "magnetic_order": "none"}, "notes_on_the_results": {"notes": ["VASP then ran HSE06 on three of the defect's structures and on the perfect cell, with the atoms held. Those are the states that were stable in r²SCAN or might become so, and the hybrid hasn't tested any other charge. The valence-band top is the perfect cell's highest level, moved by r²SCAN's step from its k-point to the true top, and the gap of 1.4 eV is HSE06's by our DFT code. These values leave out spin–orbit coupling, which narrows the ground state's gap by 0.09 eV.", "A carrier is widely spread in the hybrid. In so small a cell its exchange with itself and the size correction then make its level too deep, so that isn't settled.", "As the Fermi level rises through the gap, the defect's charge seems to go from +1 to 0, then −1. (+1/0) isn't settled, and came out 0.21 eV above the valence-band top and 1.17 eV below the conduction-band bottom. (0/−1) lies 0.40 eV above the valence-band top and 0.98 eV below the conduction-band bottom.", "Counting from the valence-band top, the study from r²SCAN's energies, in the same gap, has (0/−1) at 0.37 eV.", "At a charge of +1, its 2 nearest Si (at first 2.55 Å away) move about 0.35 Å inwards, and its 2 nearest Zn (at first 2.60 Å away) move about 0.2 Å outwards. At a charge of 0, with one unpaired electron and 47% of the atoms' spin on two Si, its 2 nearest Si (at first 2.55 Å away) move about 0.35 Å inwards, and its 2 nearest Zn (at first 2.60 Å away) move about 0.15 Å outwards. At a charge of −1, one Zn atom nearby moves 1.9 Å towards the site, and then has 2 Si at 2.48 Å and 1 As at 2.85 Å.", "At a charge of +1 a carrier has a wide orbital, which in so small a cell gains up to 0.12 eV too much by exchange with itself, so it may be bound that much less.", "The study in r²SCAN has these doubts, which the hybrid hasn't tested. With the Fermi level at the valence-band top, As on Sb's site and a distant vacancy of As together cost 0.6 eV less, so there this vacancy may turn into such a pair.", "The remaining notes are on the crystal's structure and ground state.", "Without spin–orbit coupling, a narrow gap in r²SCAN of a compound of Sb, Te, Hg or Tl can be too wide as well as too narrow."]}, "run_times": {"this_property": ["Our DFT code, r²SCAN single point (8 atoms, 48 k-points): 6 s on 4 vCPUs (AMD EPYC 9R45).", "Our DFT code, HSE06 single point with band energies (8 atoms, 75 k-points, bands at 2 k-points): 1.7 min on 16 vCPUs (AMD EPYC).", "Our DFT code, r²SCAN single point with band energies (8 atoms, 5×5×5 k-mesh, bands at 4 k-points): 13 s on 4 vCPUs (Intel Xeon 6975P-C).", "Our DFT code, r²SCAN DFPT Γ-point phonons, permittivity and Born charges with their ground state (8 atoms, 128 k-points, 432-point k-mesh for the density and further k-points of its own for the field's response): 4.8 min on 16 vCPUs (AMD EPYC).", "pydefect, finite-size charge corrections, 14 runs: 2 to 3 s each on 4 vCPUs (Intel Xeon), summing to 32 s.", "Its runs, timed or not, include those on the perfect crystal, and the semilocal search for the defect's structures."]}}